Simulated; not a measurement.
{"fragment": "CCH2CH2CCCH2CHC", "formula": "C8H7", "face": "Ir(211)", "about": "Part of a network of reactions for the thermal atomic layer deposition of Ir on itself. The slab was cut from the crystal at rev-vdW-DF2's lattice (a = 3.859 Å), and is 8.5 Å thick, with its lowest 50% of atoms held. It has (111) terraces three atoms wide, between (100) steps. In rev-vdW-DF2's tests of this slab with Cl, CO and an adatom, a finer k-mesh than the energies' moved an energy of adsorption by up to 0.008 eV (0.4%), a wider cell (where the site was the same) by 0.009 eV (0.5%), and more held layers by 0.02 eV (1.2%), where the percentages are of those energies' mean size.", "method": "Plane-wave PAW DFT. rev-vdW-DF2 made the structures and vibrations, from starts that learned potentials proposed, and r²SCAN+rVV10, optB88-vdW and RPBE are single points on those structures. optB88-vdW is close kin to rev-vdW-DF2, so their agreement shows little, and RPBE has no dispersion, so it binds large fragments too weakly. A star marks what is adsorbed. Each fragment is alone in its cell on a clean face, where a film that grows is crowded and rough. Energies are electronic, with no zero-point energy unless they say so. The slab is Ir72, with its lowest 36 atoms held, in a cell of 1.09 nm² by 25 Å, with a dipole correction. Its k-mesh is 2×2 shifted for structures and 3×3 shifted for energies, which are extrapolated from a Gaussian smearing of 0.2 eV. Each energy had a search for lower electronic states. rev-vdW-DF2's also tested for a magnet, and the other methods have spin only where it found one. Free molecules and solids were relaxed in rev-vdW-DF2 too, in cells and meshes of their own, and each method has one cutoff for them and the slab. Atoms count as bonded within 1.22 times the sum of their covalent radii plus 0.1 Å, and hollows of different stacking aren't told apart. Wavenumbers are with the slab held still, so by the reduced mass the stretch of a bond to one of its atoms is too low, by up to about half where that atom is much the lighter.", "search": "The learned potential PET-MAD relaxed 112 starts, which were made by docking it at random sites. It then tried 96 changes to the lowest. Another learned potential relaxed 144 more starts. DFT relaxed 5 of the proposed structures.", "known_errors": ["Against 9 binding energies of H, O and small molecules on Ru, Rh and Ir, derived from measurements, the mean absolute error was 0.33 eV (29% of the mean size) in rev-vdW-DF2, 0.49 (43%) in r²SCAN+rVV10, 0.33 (29%) in optB88-vdW and 0.29 (25%) in RPBE. In rev-vdW-DF2, all of them were too strong. RPBE's error is mostly that of NH₃ and two alkanes, which it binds too weakly or not at all. In rev-vdW-DF2, 7 differences between them of over 0.2 eV (0.61 on average) were 25% off, and 100% had the right sign. So rev-vdW-DF2 missed our pass mark (0.2 eV and 25%, with differences under 50% off and 85% right in sign). Trends between faces are barely tested. No measured case had a halogen, a precursor or a large ligand, or was on Mo or a compound.", "A random 75 early fragments were searched again, about three times as hard and from another seed. In rev-vdW-DF2 that found a state over 0.1 eV lower (3% of a mean formation energy) in 6 of them, by at most 0.8 eV. The larger ones among them had had about 50 to 65 starts on PET-MAD, where later ones have 112."], "first_starts_that_became_something_else_on_PET-MAD": {"CHCCH2CCCH2CHC* + H*": 3, "CHCCH2CCCH2CH2C*": 1, "CCHCH2CCCH2CHC* + H*": 1, "cyclo[CCCH2CH2CCCH2CH]*": 1, "others": 2}, "formation_energy_eV": {"reaction": "8 CH4(g) → CCH2CH2CCCH2CHC* + 12.5 H2(g)", "rev-vdW-DF2": 6.05, "r²SCAN+rVV10": 6.68, "optB88-vdW": 6.27, "RPBE": 8.65, "range": "2.60 eV, 38% of their mean size (0.63 eV without RPBE)", "signs": "agree"}, "in_rev-vdW-DF2": {"bonded": "C to 3 Ir; C to 1 Ir; C to 2 Ir (×3)", "bonds_to_the_slab_Å": {"C1–Ir(s)": [1.94, 2.03, 2.16], "C2–Ir(s)": [2.24], "C7–Ir(s)": [2.06, 2.21], "C8–Ir(s)": [2.01, 2.3], "C15–Ir(s)": [1.9, 1.96]}, "own_bonds_Å": {"C1–C2": 1.43, "C2–C4": 1.51, "C4–C7": 1.51, "C7–C8": 1.4, "C8–C9": 1.51, "C9–C12": 1.56, "C12–C15": 1.49}, "bader_charge_e": -0.77, "bader_charges_e": {"C1": -0.4, "C2": -0.06, "C4": 0.06, "C7": -0.2, "C8": -0.2, "C9": 0.06, "C12": 0.05, "C15": -0.33}, "work_function_eV": {"clean": 5.53, "with_it": 4.42}, "d_band_centre_of_the_bonded_atoms_when_clean_eV": -2.03, "largest_move_of_a_slab_atom_Å": 0.19, "wavenumbers_cm-1": "91 140 196 234 295 296 318 320 385 420 454 472 546 570 637 673 713 778 833 883 903 937 948 973 1052 1097 1118 1129 1150 1161 1222 1231 1268 1331 1383 1402 1409 1423 2885 2915 2940 2962 2962 2994 3039", "poses_and_their_eV_above_it_on_the_structures_mesh": [["C to 3 Ir; C to 1 Ir; C to 2 Ir (×3)", 0.0], ["C to 3 Ir (×2); C to 1 Ir; C to 2 Ir (×2)", 0.17], ["C to 3 Ir; C to 1 Ir; C to 2 Ir (×3)", 0.18], ["C to 3 Ir; C to 1 Ir; C to 2 Ir (×3)", 0.38], ["C to 3 Ir; C to 1 Ir; C to 2 Ir (×2); C to 4 Ir", 0.41]], "structure_Å": "C1 0.00 0.00 1.05; C2 -0.70 -1.13 1.57; H3 -1.70 -1.02 1.99; C4 0.21 -2.21 2.12; H5 0.43 -2.01 3.19; H6 -0.25 -3.21 2.05; C7 1.48 -2.15 1.29; C8 2.76 -1.74 1.67; C9 3.45 -1.70 3.01; H10 2.77 -1.93 3.85; H11 3.88 -0.70 3.18; C12 4.60 -2.75 2.91; H13 5.44 -2.52 3.60; H14 4.23 -3.75 3.18; C15 5.06 -2.80 1.49; Ir(s) -0.73 -1.09 -0.67; Ir(s) 1.81 -0.27 0.18; Ir(s) -0.38 1.63 0.08; Ir(s) 1.46 -2.84 -0.65; Ir(s) 3.99 -1.94 0.10; Ir(s) 6.03 -3.70 0.12"}, "run_times": ["a search for a fragment's poses with the learned potential PET-MAD (87 atoms): 621 s on 16 vCPUs (AMD EPYC).", "relaxations with a learned potential, and not DFT (87 atoms): 15 s on one shared H100.", "rev-vdW-DF2 relaxation of a slab, 6 runs (72 to 87 atoms): 37 to 390 s each on 16 vCPUs (AMD EPYC, Intel Xeon).", "rev-vdW-DF2 single point on a slab, with a search for lower electronic states, 3 runs (72 to 87 atoms): 23 to 314 s each on 16 vCPUs (AMD EPYC).", "r²SCAN+rVV10 single point on a slab, with a search for lower electronic states, 2 runs (72 to 87 atoms): 120 to 731 s each on 16 vCPUs (AMD EPYC, Intel Xeon).", "optB88-vdW single point on a slab, with a search for lower electronic states, 2 runs (72 to 87 atoms): 48 to 51 s each on 16 vCPUs (AMD EPYC).", "RPBE single point on a slab, with a search for lower electronic states, 2 runs (72 to 87 atoms): 37 to 63 s each on 16 vCPUs (AMD EPYC).", "rev-vdW-DF2 force constants of an adsorbate by finite differences in the DFT code, 3 runs (87 atoms): 557 to 2,738 s each on 16 vCPUs (AMD EPYC, Intel Xeon)."]}